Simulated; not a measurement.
{"conductor": "NbAs (TaAs type)", "space_group": "I4_1md (109)", "shape": "a free-standing (001) film whose faces are the two unlike sides of one cut, with the upper ending in Nb", "atoms_in_the_bare_cut's_repeat": "Nb6As6", "cover_on_the_upper_face": "O", "nominal_thickness_nm_at_r²SCAN's_lattice": 1.77, "series": ["The (001) films of NbAs (TaAs type) whose faces are the two unlike sides of one cut, with the upper ending in Nb, with O on the upper face", "Covers on the 1.77 nm (001) film of NbAs (TaAs type) whose faces are the two unlike sides of one cut, with the upper ending in Nb"], "about": "The ballistic conductance counts the channels that are open along the current, with the atoms at rest. It's the most that this perfect periodic structure could pass, with ideal contacts, and isn't a resistivity: a real line conducts far less once it's longer than a mean free path, and roughness can scatter its surface's states most.", "method": "Plane-wave PAW DFT in VASP, in r²SCAN, PBEsol, RPBE and PBEsol+SOC, at 450 eV, with the datasets O, As and Nb_pv, about 13 Å of vacuum and no dipole correction. The structure is r²SCAN's, and in PBEsol and RPBE it's scaled evenly to that method's own bulk volume, without being relaxed again. PBEsol+SOC adds spin–orbit coupling to PBEsol's converged potential, without further self-consistency. The self-consistent run, which gives the work function, has a Gaussian smearing of 0.06 eV, and k-points that span 60 Å or more. In its fixed potential we took the bands and their slopes at 748 k-points in r²SCAN, on a mesh that is 2 times as fine near the Fermi level. Our own script then continued each level linearly across its cell of that mesh, found the chemical potential at 300 K, and averaged the number of open channels over the electrons' energies. The bulk's values are calculated likewise, along the same direction, with our tests' finer mesh and shorter step, which may still leave them a few per cent too high. The nominal thickness is that of a layer that holds the conductor's atoms at the bulk's mean volume for an atom. The adsorption energy is over the bare film and half of a molecule of O2, at 0 K and with no zero-point energy, so a negative one binds. 1 fΩ m² is 10⁻¹⁵ Ω m², and one quantum is 77.5 µS.", "structure_found_by": "It's a flat cut through the crystal. It keeps r²SCAN's bulk lattice along its plane, in the shortest repeat. PBEsol relaxed all its atoms, both as cut and from a shaken start with no symmetry. The shaken one ended no lower, to within 5 meV, so r²SCAN then relaxed the other. Longer repeats and other packings weren't searched, so it needn't be the lowest form, and a real film might reconstruct or break up. One O atom in each repeat was then set on the upper face at 6 places in turn, and the whole film was shaken and relaxed in PBEsol. Those ended up to 0.58 eV apart, and r²SCAN relaxed the lowest, in any symmetry that it nearly had and that cost it no energy. Other coverages, other orders and starts beneath the face weren't tried. The cover has one atom in each repeat of the bare film, or 8.3 per nm². It's perfectly ordered, so it changes the bands but scatters nothing. Its atoms lie 3.5 Å apart, in rows that are 3.5 Å apart and run at 0° to [010] and 90° to [100]. r²SCAN's relaxation has 0.1 eV of smearing, and k-points that span 40 Å or more. With those it also tried a start with parallel moments and one with mixed signs. No moment of 0.1 μB stayed that lowers the cell by 3 meV, so the final runs start with no spin. The bare film, with which it's compared, is magnetic.", "tests": "Our sums gave free electrons' exact conductance within 1% in one, two and three dimensions, but they can miscount at a node or a small gap, usually upwards, unless the mesh there is very fine. Several metals' bulk conductances are within about 1% of those that a second code, our DFT code, gave by another method, and CoSi's and CuAl2's within 3%. A finer mesh moved most tested bulks' by at most about 1%. In seven films, of Cu, Ru, Mo, NiAl, MoP, CoSi and NbAs, a cutoff of 600 eV, 5 Å more vacuum, denser k-points or a finer mesh for the bands moved r²SCAN's conductance by at most 1.1%, its excess energy by 0.4% and its work function by 0.03 eV (0.7%). ", "lab_check": "The conductance hasn't been checked against measurements. The work functions missed our check, on 24 clean faces of ten elements, in films of 1.5 nm or more, against Derry, Kern and Worth's recommended values (as arXiv:1902.07811 quotes them). On average r²SCAN's were 0.28 eV (5.9%) off, PBEsol's 0.20 eV (4.2%) and RPBE's 0.41 eV (8.7%), mostly too low, where our mark was 5%. Their changes between faces were 38 to 43% off, against a mark of 35%, though about 89% had the right sign.", "doubts": ["Some of these results are doubtful; see the notes after them."], "results": {"r²SCAN": {"ballistic_conductance_along": {"[010]": {"in_quanta_of_2e2_over_h_per_nm_of_width": 5.34, "per_area_of_the_cross_section_per_fOhm_m2": 0.234, "the_bulk's_per_fOhm_m2": 0.0468, "over_the_bulk's": 5.0, "over_the_bare_film's": 1.02, "quanta_with_the_chemical_potential_shifted_by_eV": {"-0.2": 6.56, "-0.1": 6.12, "+0.1": 4.81, "+0.2": 4.9}, "conductivity_over_the_bulk's_if_all_states_had_one_lifetime": 4.64}, "[100]": {"in_quanta_of_2e2_over_h_per_nm_of_width": 4.88, "per_area_of_the_cross_section_per_fOhm_m2": 0.214, "the_bulk's_per_fOhm_m2": 0.0468, "over_the_bulk's": 4.57, "over_the_bare_film's": 0.952, "quanta_with_the_chemical_potential_shifted_by_eV": {"-0.2": 6.95, "-0.1": 5.97, "+0.1": 4.76, "+0.2": 5.28}, "conductivity_over_the_bulk's_if_all_states_had_one_lifetime": 4.22}}, "density_of_states_at_the_chemical_potential_per_eV_and_atom_of_the_conductor": 0.207, "the_bulk's_density_of_states": 0.0445, "mean_of_the_two_faces'_work_functions_eV": 5.26, "adsorption_energy_eV_per_atom": -4.07}, "PBEsol": {"lengths_scaled_by": 0.9915, "ballistic_conductance_along": {"[010]": {"in_quanta_of_2e2_over_h_per_nm_of_width": 5.84, "per_area_of_the_cross_section_per_fOhm_m2": 0.258, "the_bulk's_per_fOhm_m2": 0.0501, "over_the_bulk's": 5.15, "over_the_bare_film's": 0.785, "quanta_with_the_chemical_potential_shifted_by_eV": {"-0.2": 7.39, "-0.1": 6.99, "+0.1": 5.22, "+0.2": 5.49}, "conductivity_over_the_bulk's_if_all_states_had_one_lifetime": 4.78}, "[100]": {"in_quanta_of_2e2_over_h_per_nm_of_width": 5.43, "per_area_of_the_cross_section_per_fOhm_m2": 0.24, "the_bulk's_per_fOhm_m2": 0.0501, "over_the_bulk's": 4.79, "over_the_bare_film's": 0.71, "quanta_with_the_chemical_potential_shifted_by_eV": {"-0.2": 7.06, "-0.1": 6.36, "+0.1": 4.78, "+0.2": 5.36}, "conductivity_over_the_bulk's_if_all_states_had_one_lifetime": 4.08}}, "density_of_states_at_the_chemical_potential_per_eV_and_atom_of_the_conductor": 0.238, "the_bulk's_density_of_states": 0.0483, "mean_of_the_two_faces'_work_functions_eV": 5.16, "adsorption_energy_eV_per_atom": -4.14}, "RPBE": {"lengths_scaled_by": 1.0074, "ballistic_conductance_along": {"[010]": {"in_quanta_of_2e2_over_h_per_nm_of_width": 5.46, "per_area_of_the_cross_section_per_fOhm_m2": 0.238, "the_bulk's_per_fOhm_m2": 0.0495, "over_the_bulk's": 4.81, "over_the_bare_film's": 0.882, "quanta_with_the_chemical_potential_shifted_by_eV": {"-0.2": 6.98, "-0.1": 6.43, "+0.1": 4.95, "+0.2": 5.24}, "conductivity_over_the_bulk's_if_all_states_had_one_lifetime": 4.52}, "[100]": {"in_quanta_of_2e2_over_h_per_nm_of_width": 5.04, "per_area_of_the_cross_section_per_fOhm_m2": 0.219, "the_bulk's_per_fOhm_m2": 0.0495, "over_the_bulk's": 4.43, "over_the_bare_film's": 0.849, "quanta_with_the_chemical_potential_shifted_by_eV": {"-0.2": 7.03, "-0.1": 6.26, "+0.1": 4.74, "+0.2": 5.44}, "conductivity_over_the_bulk's_if_all_states_had_one_lifetime": 3.94}}, "density_of_states_at_the_chemical_potential_per_eV_and_atom_of_the_conductor": 0.237, "the_bulk's_density_of_states": 0.0529, "mean_of_the_two_faces'_work_functions_eV": 5.03, "adsorption_energy_eV_per_atom": -3.71}, "PBEsol+SOC": {"lengths_scaled_by": 0.9915, "ballistic_conductance_along": {"[010]": {"in_quanta_of_2e2_over_h_per_nm_of_width": 5.74, "per_area_of_the_cross_section_per_fOhm_m2": 0.254, "the_bulk's_per_fOhm_m2": 0.0419, "over_the_bulk's": 6.05, "quanta_with_the_chemical_potential_shifted_by_eV": {"-0.2": 7.35, "-0.1": 6.81, "+0.1": 5.16, "+0.2": 5.54}, "conductivity_over_the_bulk's_if_all_states_had_one_lifetime": 6.1}, "[100]": {"in_quanta_of_2e2_over_h_per_nm_of_width": 5.36, "per_area_of_the_cross_section_per_fOhm_m2": 0.237, "the_bulk's_per_fOhm_m2": 0.0419, "over_the_bulk's": 5.65, "quanta_with_the_chemical_potential_shifted_by_eV": {"-0.2": 7.02, "-0.1": 6.22, "+0.1": 4.73, "+0.2": 5.33}, "conductivity_over_the_bulk's_if_all_states_had_one_lifetime": 5.26}}, "density_of_states_at_the_chemical_potential_per_eV_and_atom_of_the_conductor": 0.24, "the_bulk's_density_of_states": 0.0473}}, "agreement_on_the_conductance_per_area": {"[010]": {"range_across_methods_as_percent_of_their_mean": 10, "it_is": "above the bulk's in every method"}, "[100]": {"range_across_methods_as_percent_of_their_mean": 12, "it_is": "above the bulk's in every method"}}, "inside_the_film": {"about": "In r²SCAN. The shares of the conductance along [010] weigh each state by its projections on the atoms' spheres, which favour d orbitals.", "layers": 12, "spacings_of_the_top_layers_in_the_bulk_and_here_A": [[0.968, 1.204], [1.978, 1.913], [0.968, 0.995]], "the_cover": {"atoms_per_nm2": 8.3, "height_over_the_conductor's_highest_atom_A": 1.01, "bonds_within_1.25_times_its_shortest_A": {"Nb": [2.01, 2.01]}, "percent_of_the_conductance": 1.8}, "percent_of_the_conductance_by_layer_from_the_top": [["Nb", 38.6], ["As", 1.7], ["Nb", 8.5], ["As", 0.8], ["Nb", 6.9], ["As", 1.0], ["Nb", 7.7], ["As", 1.2], ["Nb", 8.1], ["As", 1.7], ["Nb", 11.2], ["As", 10.7]]}, "structure_in_r²SCAN": {"repeat_A": [[3.4692, 0.0, 0.0], [0.0, 3.4692, 0.0]], "currents'_directions": {"[010]": [1.0, 0.0, 0.0], "[100]": [0.0, -1.0, 0.0]}, "atoms_A": [["As", 1.744, 0.005, 7.397], ["Nb", 0.009, 1.74, 8.397], ["As", 1.744, 1.74, 10.379], ["Nb", 0.009, 0.005, 11.371], ["As", 0.009, 1.74, 13.347], ["Nb", 1.744, 0.005, 14.325], ["As", 0.009, 0.005, 16.303], ["Nb", 1.744, 1.74, 17.278], ["As", 1.744, 0.005, 19.253], ["Nb", 0.009, 1.74, 20.248], ["As", 1.744, 1.74, 22.161], ["Nb", 0.009, 0.005, 23.365], ["O", 0.009, 1.74, 24.374]]}, "notes_on_the_results": {"doubts": ["Of the bare film. It has moments in r²SCAN, unlike the bulk in these runs. r²SCAN tends to overestimate a metal's moments, so they may be too large or spurious."]}, "run_times": ["r²SCAN relaxation of a bulk crystal, in VASP, 2 runs (4 atoms): 49 to 277 s each on 16 vCPUs (AMD EPYC).", "r²SCAN bands of a bulk crystal, in VASP (4 atoms): 8,225 s on 32 vCPUs (AMD EPYC).", "PBEsol relaxation of a bulk crystal, in VASP, 2 runs (4 atoms): 22 to 97 s each on 16 vCPUs (AMD EPYC, Intel Xeon).", "PBEsol bands of a bulk crystal, in VASP (4 atoms): 2,937 s on 32 vCPUs (AMD EPYC).", "RPBE relaxation of a bulk crystal, in VASP, 2 runs (4 atoms): 27 to 112 s each on 16 vCPUs (AMD EPYC, Intel Xeon).", "RPBE bands of a bulk crystal, in VASP (4 atoms): 5,113 s on 32 vCPUs (AMD EPYC).", "PBEsol bands with spin–orbit coupling of a bulk crystal, in VASP (4 atoms): 16,429 s on 32 vCPUs (AMD EPYC).", "PBEsol relaxation of a film, in VASP, 9 runs (12 to 13 atoms): 170 to 2,860 s each on 16 vCPUs (AMD EPYC, Intel Xeon).", "r²SCAN relaxation of a film, in VASP, 3 runs (12 to 13 atoms): 1,257 to 2,427 s each on 16 vCPUs (AMD EPYC, Intel Xeon).", "r²SCAN single point of a film, in VASP, 6 runs (12 to 13 atoms): 640 to 3,992 s each on 16 vCPUs (AMD EPYC, Intel Xeon).", "r²SCAN bands of a film, in VASP, 2 runs (12 to 13 atoms): 4,564 to 10,586 s each on 16 vCPUs (AMD EPYC).", "r²SCAN single point of a bulk crystal, in VASP (4 atoms): 92 s on 16 vCPUs (AMD EPYC).", "PBEsol bands of a film, in VASP, 2 runs (12 to 13 atoms): 2,597 to 2,891 s each on 16 vCPUs (AMD EPYC).", "PBEsol single point of a film, in VASP, 2 runs (12 atoms): 513 to 754 s each on 16 vCPUs (Intel Xeon).", "PBEsol single point of a bulk crystal, in VASP (4 atoms): 50 s on 16 vCPUs (AMD EPYC).", "RPBE bands of a film, in VASP, 2 runs (12 to 13 atoms): 2,141 to 3,848 s each on 16 vCPUs (Intel Xeon).", "RPBE single point of a film, in VASP, 2 runs (12 atoms): 423 to 622 s each on 16 vCPUs (AMD EPYC, Intel Xeon).", "RPBE single point of a bulk crystal, in VASP (4 atoms): 41 s on 16 vCPUs (AMD EPYC).", "PBEsol relaxation of a film, in VASP, which ended unfinished, 2 runs (13 atoms): 3,374 to 3,727 s each on 16 vCPUs (AMD EPYC, Intel Xeon).", "r²SCAN relaxation of a molecule, in VASP, 2 runs (2 atoms): 24 to 63 s each on 16 vCPUs (AMD EPYC).", "r²SCAN single point of a molecule, in VASP (2 atoms): 34 s on 16 vCPUs (AMD EPYC).", "PBEsol relaxation of a molecule, in VASP, 2 runs (2 atoms): 14 to 30 s each on 16 vCPUs (AMD EPYC).", "PBEsol single point of a molecule, in VASP (2 atoms): 14 s on 16 vCPUs (AMD EPYC).", "RPBE relaxation of a molecule, in VASP, 2 runs (2 atoms): 17 to 28 s each on 16 vCPUs (AMD EPYC).", "RPBE single point of a molecule, in VASP (2 atoms): 13 s on 16 vCPUs (AMD EPYC).", "PBEsol bands with spin–orbit coupling of a film, in VASP (13 atoms): 17,254 s on 16 vCPUs (AMD EPYC)."]}